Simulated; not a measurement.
{"formula": "Ti2Ni2AlBi", "space_group": "I-42d", "property": "effective masses", "method": {"name": "r²SCAN without spin–orbit coupling or phonons, as the bare bands' conductivity masses, averaged over each edge's carriers at 300 K", "program": "The DFT code and BoltzTraP2 26.3.1", "known_error": "We have no test on the edges of a gap that may lie between d levels, whose masses depend strongly on the functional."}, "notes": ["A carrier's mass is the harmonic mean over directions.", "The distance to the next band is the least at one k-point, among the states within 0.1 eV of the edge.", "The remaining notes are on the crystal's structure and ground state.", "Without spin–orbit coupling, the gap in r²SCAN of a compound of Pb, Bi or Po can be far wider than the real one, as it is in PbTe and Bi₂Te₃."], "values": {"electron_mass_mₑ": 0.9, "electron_masses_by_direction_mₑ": {"in the ab plane": 0.76, "along c": 1.4}, "electron_density_of_states_mass_mₑ": 1.1, "effective_density_of_conduction_states_at_300_K_per_cm3": 3.1e+19, "conduction_bottom_at": "Γ", "distance_to_the_next_conduction_band_eV": 0.0, "hole_mass_mₑ": 1.9, "hole_masses_by_direction_mₑ": {"in the ab plane": 2.0, "along c": 1.8}, "hole_density_of_states_mass_mₑ": 6.3, "effective_density_of_valence_states_at_300_K_per_cm3": 4e+20, "valence_top_at": "Γ", "distance_to_the_next_valence_band_eV": 0.0}, "structure": {"cell": {"a": 5.872, "c": 11.739}, "sites": [["Ti", "8c", 0, 0, 0.2409], ["Ni", "8d", 0.2318, 0.25, 0.125], ["Al", "4a", 0, 0, 0], ["Bi", "4b", 0, 0, 0.5]], "relaxed_in": "r²SCAN", "starting_structure": "a calculated one from the Open Quantum Materials Database"}, "ground_state": {"method": "r²SCAN", "program": "dft", "energy_above_hull_meV_per_atom": 49, "magnetic_order": "none"}, "run_times": {"this_property": ["r²SCAN single point with band energies (12 atoms, 147 k-points, bands at 30 k-points): 19 s on 4 vCPUs (AMD EPYC).", "r²SCAN single point with band energies, 5 runs (12 atoms, 147 k-points): from 21 s (bands at 198 k-points) to 34 s (bands at 320 k-points) on 16 vCPUs (AMD EPYC), summing to 2.2 min.", "BoltzTraP2, band interpolation and Boltzmann transport (12 atoms, 8 bands, 629 irreducible k-points): 21 s on 4 vCPUs (AMD EPYC).", "Together these used 37 vCPU-minutes."]}}